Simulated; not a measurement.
{"property": "capture of carriers at a defect's level", "host": "cuprite Cu₂O", "formula": "Cu2O", "space_group": "Pn-3m", "defect": "Cl on a site of O", "symbol": "Cl_O", "level": "(0/-1)", "method": "Every value is calculated by DFT, and not measured, in our plane-wave PAW DFT code. Each is under its method's name: the screened hybrid HSE06; DD-r²SCAN, which is r²SCAN with a share of 1/ε∞ = 0.156 of unscreened exact exchange; the middle-range hybrid HISS; or plain r²SCAN, whose gap is too narrow. The cell has 120 sites, on r²SCAN's lattice, with one mean-value k-point and smooth cutoffs centred on 510 eV (HSE06 and HISS) and 540 eV (DD-r²SCAN and r²SCAN). Each charge's start came from a search of many sites, shapes and spins in r²SCAN and HSE06, on an earlier build. HSE06 relaxed those starts. To find two states that a downhill path joins, one charge's structure is then given the other charge and relaxed. Each method relaxed both states at those spins, and followed each along the line through the minima, with closed shells kept unpolarised. Lower electronic states were searched for at both minima's structures, and not at the other points. The points take a looser SCF tolerance than the default, which moved a test's energy by under 0.2 meV. Where the carrier leaves its orbital on the defect, the difference of the two curves is extended as a straight line. Levels have Kumagai and Oba's correction (Phys. Rev. B 89, 195205), and count from that method's own band edges. The ions beyond the cell are added, as a second vibration that a point charge displaces, to the relaxation energies, Huang–Rhys factors, light, barriers and cross-sections. Cross-sections follow Alkauskas, Yan and Van de Walle (Phys. Rev. B 90, 075202), on each method's anharmonic curves. All take HSE06's electron–phonon coupling with the bands within 26 meV of the edge, uncorrected for the cell's charge, and a point charge's Sommerfeld factor at HSE06's harmonic mean mass. That analysis is by our own code. There is no spin–orbit coupling, dispersion term, vibrational entropy or narrowing of the gap by vibrations.", "lab_check": {"result": "This kind missed most of the marks that were set before it was compared with measurements. Only its levels passed. The figures are HSE06's, mostly for Si, Ge and GaN, and no gate oxide or silicon nitride was checked.", "levels": "Passed in HSE06 and DD-r²SCAN, and missed in the other two. 55 of 57 were found, and missed by 0.13 eV on average (10% of the gap), and by up to 0.67. DD-r²SCAN's missed by 0.13, HISS's by 0.18 and r²SCAN's by 0.28. Differences within a host missed by 0.14 eV, which is 90% of their mean size, though those over 0.2 eV had the right sign in 93% of pairs. The only three in oxides (Ga₂O₃ and ZnO) were all about 0.4 eV too shallow (34 to 71% of their depth). HSE06's gaps of GaN and AlN are 8% too narrow, and the other hybrids' 5 to 16% too wide. Oxides' gaps may be further off.", "relaxation_energies": "Missed. 20 were too large by 0.17 eV on average (53% of the measured mean), as an offset and not a factor, and the other hybrids' were larger still. In GaN about 0.07 eV of that comes from how the measured ones are defined. Changes within a host were good to 28%, and those over 0.1 eV had the right sign in 96% of pairs. Ten phonon energies were 37% too low, largely as they leave out the ions beyond the cell.", "light": "Missed. All 16 energies were too low, by 0.45 eV on average (17%; DD-r²SCAN's missed by 12% and HISS's by 11%) and by up to 1.3 in ZnO, though changes over 0.2 eV within a host all had the right sign. Ten widths in GaN were within 11% on average, but their order was unreliable.", "cross_sections": "Missed badly. 30 of 44 got a value. The 16 that release under three times their relaxation energy were off by a median factor of 10, and by up to 10⁵. The other 14 were off by a median factor of about 6,000, and by up to 10¹⁰ or more, nearly all too low, as were all 7 at attractive centres.", "barriers": "Missed. The cross-sections' own had a value for only 11, which missed by 0.02 eV on average, or as much as their size. Of the 16 classical barriers on the curves, 8 were under 0.1 eV, and the rest were 0.12 to 2.3 eV. So a high barrier or a small cross-section here doesn't show that the real capture is slow."}, "known_error": "A random sample, of 69 levels of 25 defects, was repeated in HSE06 in a cell about twice as large, at one k-point. In gaps over 2 eV the levels moved by 0.3% of the gap on average, the relaxation energies by 1.5% of their mean and the barriers by 5% of theirs. In narrower gaps those were 1.3%, 7% and 27%, the last mostly in a few cases. Cross-sections typically moved under twofold, but at worst by over 10⁵ (in Ge). By the later, fuller set of those repeats, about one in nine distances between the minima, and one in seven Huang–Rhys factors, moved by 10% or more. Searching 26 crossings in all coordinates changed their barriers by about 20% of their mean, and lowered 5 by over 0.1 eV. In a small cell, VASP's HSE06 repeated 172 sums of the two relaxation energies to 0.3% of their mean in the wider gaps, and to 0.5% in the narrower. In one more it ended in another electronic state, and was 55% higher. A barrier that rests on an extended curve is rough. Searching 61 defects again, with three times the random moves, found a lower state at 7 of their 183 stable charges (4%).", "definitions": "Q is the mass-weighted distance along the straight line from the higher charge's minimum (x = 0) to the lower's (x = 1). A charge's relaxation energy is its energy at the other's structure above its own minimum. Its phonon energy is from the cell's curvature along Q about that minimum, and its Huang–Rhys factor counts the phonons in its relaxation. A barrier on the curves is the least classical energy at which the two states meet, with the carrier at its band's edge. Tunnelling or a crossing off the line can make a real activation energy far lower, and a repulsive centre's field adds to it. Marcus's is (released − λ)²/4λ, for the mean relaxation energy λ, where the two are within twofold. A capture is inverted if it releases more than the final charge's relaxation energy. Light's energies are vertical ones, between the level and that band's edge. They're given where they lie in the gap and both charges keep the carrier on the defect, and don't show that it glows. A width is at half height, for a Gaussian. It takes one vibration along the line for all those in the cell, and so is narrower than they would give wherever soft and stiff ones both take part. A cross-section is for direct capture by many phonons alone, into one final structure, and is the coefficient over √(3kT/m), with the density-of-states mass. It leaves out capture through excited or hydrogen-like states, other vibrations, Auger capture and light, so a real one can be far larger. The carrier is taken to be in its band, though many oxides trap holes by themselves. A host's atom between the sites, with an empty site beside it, has sometimes just swung aside by about 1 Å, with its bonds whole. A small v is a vacancy.", "notes_with_values_in_HSE06_unless_they_name_another_method": ["Some of these results are doubtful; see the notes after them."], "band_gap_eV": {"HSE06": 2.03, "DD-r²SCAN": 2.14, "HISS": 2.86, "r²SCAN": 0.79}, "level_above_valence_band_eV": {"HSE06": 1.45, "DD-r²SCAN": 1.44, "HISS": 1.9, "r²SCAN": 0.65}, "distance_between_the_minima_u½Å": {"HSE06": 3.84, "DD-r²SCAN": 5.03, "HISS": 4.29, "r²SCAN": 4.14}, "longest_move_of_an_atom_Å": {"HSE06": 0.37, "DD-r²SCAN": 0.49, "HISS": 0.43, "r²SCAN": 0.39}, "part_of_each_relaxation_energy_from_ions_beyond_the_cell_eV": 0.03, "states": [{"charge": 0, "net_spin_μB": 1, "structure_in_HSE06": "One Cl lies between the sites, with 5 Cu at 2.19 to 2.79 Å. A 4-fold site of O is empty, 1.17 Å from the Cl. Of the host's other atoms, these have drawn together: Cu–Cu from 3.00 to 2.45 Å, Cu–Cu from 3.00 to 2.45 Å, Cu–Cu from 3.00 to 2.51 Å and Cu–Cu from 3.00 to 2.45 Å.", "relaxation_energy_eV": {"HSE06": 0.26, "DD-r²SCAN": 0.28, "HISS": 0.35, "r²SCAN": 0.17}, "phonon_energy_meV": {"HSE06": 13, "DD-r²SCAN": 11, "HISS": 13, "r²SCAN": 10}, "Huang_Rhys_factor": {"HSE06": 18.0, "DD-r²SCAN": 22.0, "HISS": 25.0, "r²SCAN": 14.0}}, {"charge": -1, "net_spin_μB": 0, "structure_in_HSE06": "One Cl lies between the sites, with 5 Cu at 2.18 to 2.70 Å. One Cu lies between the sites, with 1 O at 1.98 Å, 1 Cl at 2.18 Å and 2 Cu at 2.41 to 2.56 Å. A 4-fold site of O is empty, 1.49 Å from the Cl and 2.62 Å from the Cu. A 2-fold site of Cu is empty, 1.10 Å from the Cl and 1.08 Å from the Cu. The two empty sites are 1.84 Å apart. Those two atoms are 2.18 Å apart. Of the host's other atoms, these have drawn together: Cu–Cu from 3.00 to 2.41 Å, Cu–Cu from 3.00 to 2.38 Å and Cu–Cu from 3.00 to 2.43 Å.", "relaxation_energy_eV": {"HSE06": 0.24, "DD-r²SCAN": 0.24, "HISS": 0.35, "r²SCAN": 0.13}, "phonon_energy_meV": {"HSE06": 11, "DD-r²SCAN": 9, "HISS": 12, "r²SCAN": 7}, "Huang_Rhys_factor": {"HSE06": 20.0, "DD-r²SCAN": 23.0, "HISS": 27.0, "r²SCAN": 13.0}}], "electron_capture": {"reaction": "Cl_O(0) + e⁻ → Cl_O(-1)", "centre": "neutral", "energy_released_eV": {"HSE06": 0.58, "DD-r²SCAN": 0.7, "HISS": 0.96, "r²SCAN": 0.14}, "barrier_on_the_curves_eV": {"r²SCAN": 0.0}, "Marcus's_barrier_eV": {"HSE06": 0.11, "DD-r²SCAN": 0.2, "HISS": 0.26, "r²SCAN": 0.0}, "emitted_light_eV": {"HSE06": 0.34, "DD-r²SCAN": 0.47, "HISS": 0.61}, "its_width_at_0_K_eV": {"HSE06": 0.16, "DD-r²SCAN": 0.15, "HISS": 0.19}, "absorbed_light_that_frees_the_carrier_eV": {"HSE06": 0.84, "DD-r²SCAN": 0.98, "HISS": 1.31, "r²SCAN": 0.31}, "doubts_on_the_cross_section": "A value over 5.0e-14 cm² passes what s-wave scattering allows at 300 K, so it only shows that the capture is very fast.", "direct_multiphonon_cross_section_at_300_K_cm²": {"HSE06": 4.4e-16, "DD-r²SCAN": 3.9e-18, "HISS": 3.8e-18, "r²SCAN": 5e-14}, "its_range_among_the_hybrids_in_decades": 2.1, "in_HSE06": {"coupling_eV_per_u½Å": 0.02, "coupling_taken_at": "Cl_O(-1)", "Sommerfeld_factor_at_300_K": 1.0, "coefficient_at_300_K_cm³_per_s": 5.6e-09, "cross_section_cm²": {"150 K": 1.8e-16, "450 K": 9e-16}, "its_activation_energy_near_300_K_eV": 0.04}}, "hole_capture": {"reaction": "Cl_O(-1) + h⁺ → Cl_O(0)", "centre": "attractive", "energy_released_eV": {"HSE06": 1.45, "DD-r²SCAN": 1.44, "HISS": 1.9, "r²SCAN": 0.65}, "barrier_rests_on_an_extended_curve_in": "HSE06, HISS and r²SCAN", "barrier_on_the_curves_eV": {"DD-r²SCAN": "not found, as too few points count", "HISS": "over 2.5"}, "Marcus's_barrier_eV": {"HSE06": 1.45, "DD-r²SCAN": 1.37, "HISS": 1.68, "r²SCAN": 0.43}, "emitted_light_eV": {"HSE06": 1.2, "DD-r²SCAN": 1.16, "HISS": 1.54, "r²SCAN": 0.48}, "its_width_at_0_K_eV": {"HSE06": 0.16, "DD-r²SCAN": 0.15, "HISS": 0.18, "r²SCAN": 0.14}, "absorbed_light_that_frees_the_carrier_eV": {"HSE06": 1.7, "DD-r²SCAN": 1.68, "HISS": 2.25, "r²SCAN": 0.77}, "doubts_on_the_cross_section": "In HSE06 the capture releases over three times its relaxation energy, where one vibration gives far too little, and other routes usually take over. An attractive centre often captures much faster through its hydrogen-like states.", "direct_multiphonon_cross_section_at_300_K_cm²": {"HSE06": "under 1e-24", "HISS": "under 1e-24", "r²SCAN": 3.1e-18}, "in_HSE06": {"coupling_eV_per_u½Å": 0.0044, "coupling_taken_at": "Cl_O(0)", "Sommerfeld_factor_at_300_K": 16.0}}, "agreement_between_methods": {"the_level_lies": {"in the gap's upper half": "HSE06, DD-r²SCAN, HISS and r²SCAN"}, "the_lower_barrier_on_the_curves_is": {"the electron's": "HSE06, HISS and r²SCAN"}, "the_electron's_capture_is": {"inverted": "HSE06, DD-r²SCAN, HISS and r²SCAN"}, "the_hole's_capture_is": {"inverted": "HSE06, DD-r²SCAN, HISS and r²SCAN"}, "range_of_λ_among_the_hybrids_as_percent_of_its_mean": 36}, "atoms_in_HSE06": {"orbital_that_takes_the_carrier": "By Löwdin's projections at x = 0.5 and one k-point, which can make like atoms differ, it has 13% on Cu3 (mostly s), 11% on Cu7 (mostly d), 11% on Cu1 (mostly s), 11% on Cu2 (mostly s), 11% on Cu8 (mostly d) and 7% on Cl1 (mostly p), and 5% on the half of the atoms that is furthest from the defect.", "bonds_and_near_distances_that_change_most_Å_from_0_to_-1": ["Cu1–Cl1 2.343 → 2.647", "Cu5–Cl1 2.743 → 2.545", "Cu2–Cl1 2.326 → 2.446", "Cu2–Cu1 2.535 → 2.434", "Cu6–Cl1 2.785 → 2.696", "Cu7–Cu1 2.523 → 2.606"], "columns": "atom | place at x = 0, in Å from the defect's middle | move to x = 1, in Å | moments at x = 0 and 1, in μB | Bader charges likewise", "nearest_atoms": ["Cl1 | -0.43 0.06 0.38 | -0.34 -0.10 0.09 | 0.08 0.00 | -0.62 -0.66", "Cu1 | 1.70 0.98 0.10 | -0.04 -0.07 0.00 | 0.07 0.00 | 0.39 0.28", "Cu2 | -0.07 1.00 -1.71 | 0.03 -0.06 0.08 | 0.07 0.00 | 0.39 0.31", "Cu3 | 1.70 -0.70 -1.68 | 0.00 -0.03 0.05 | 0.07 0.00 | 0.27 0.16", "Cu4 | -0.53 -2.09 0.78 | 0.07 -0.08 0.09 | 0.01 0.00 | 0.47 0.45", "Cu5 | -2.92 1.13 0.81 | -0.06 0.04 0.00 | 0.01 0.00 | 0.61 0.61", "Cu6 | -0.79 1.11 2.94 | 0.00 0.01 -0.03 | 0.01 0.00 | 0.61 0.61", "O1 | -1.94 -2.44 2.07 | -0.01 -0.08 0.06 | 0.00 0.00 | -1.16 -1.16", "Cu7 | 3.63 1.08 -1.52 | 0.05 0.02 -0.02 | 0.19 0.00 | 0.60 0.55", "Cu8 | 1.58 1.08 -3.60 | 0.01 0.01 -0.02 | 0.19 0.00 | 0.60 0.55"]}, "curves_in_HSE06": {"columns": "x | Q in u½Å | the cell's energy in eV above its own minimum, of Cl_O(0) | of Cl_O(-1). Brackets mark a point that the curve leaves out, as one charge's electrons are changing their state there or before it, and a dash one that wasn't obtained.", "points": ["-2.06 | -7.92 | 2.683 | (3.502)", "-1.67 | -6.43 | 1.473 | 2.241", "-1.24 | -4.78 | 0.673 | 1.345", "-0.74 | -2.85 | 0.195 | 0.705", "0.00 | 0.00 | 0.000 | 0.207", "0.25 | 0.96 | 0.016 | 0.114", "0.50 | 1.92 | 0.062 | 0.050", "0.75 | 2.88 | 0.132 | 0.012", "1.00 | 3.84 | 0.225 | 0.000", "1.81 | 6.97 | 0.682 | 0.139", "2.63 | 10.09 | 1.389 | 0.580", "3.44 | 13.21 | (2.128) | 1.347", "4.25 | 16.34 | – | 2.433"]}, "host_crystal": {"primitive_cell_Å": ["4.2470 0.0000 0.0000", "0.0000 4.2470 0.0000", "0.0000 0.0000 4.2470"], "supercell_matrix": [[-2, 1, 2], [2, -2, 1], [2, 1, 2]], "nearest_image_Å": 12.7, "means_over_directions_in_HSE06": {"optical_permittivity": 6.43, "static_permittivity": 7.32, "mean_longitudinal_optical_phonon_meV": 73}, "masses_of_one_band_and_valley_in_HSE06": {"electron": {"density_of_states": 0.86, "harmonic_mean": 0.86}, "hole": {"density_of_states": 1.9, "harmonic_mean": 0.49}}}, "notes_on_the_results": {"notes_with_values_in_HSE06_unless_they_name_another_method": ["In Cl_O(0), Cl has left its site.", "Cl_O(0) is never the lowest charge (a negative U), by at least 0.09 eV: +1 and -1 are equal at 1.27 eV from the valence band's edge.", "This Cl_O(-1) lies 0.27 eV above the lowest that was found at that charge, and so is metastable. The level between the two charges' lowest states is at 1.18 eV from the valence band's edge.", "In Cl_O(-1), Cl has left its site."]}, "run_times": ["HSE06 relaxation and search for lower electronic states in our DFT code, 4 runs (120 atoms): 30 to 61 s each on one H100.", "HSE06 in our DFT code: both charges' relaxations, the points of both curves, and the searches for lower electronic states (120 atoms): 199 s on one H100.", "HSE06 relaxation of the perfect supercell, and band edges in the primitive cell, in our DFT code (120 atoms): 11 s on one H100.", "HSE06 electron–phonon couplings with the band edges in our DFT code (120 atoms): 129 s on one H100.", "DD-r²SCAN in our DFT code: both charges' relaxations, the points of both curves, and the searches for lower electronic states (120 atoms): 253 s on one H100.", "DD-r²SCAN relaxation of the perfect supercell, and band edges in the primitive cell, in our DFT code (120 atoms): 13 s on one H100.", "HISS in our DFT code: both charges' relaxations, the points of both curves, and the searches for lower electronic states (120 atoms): 236 s on one H100.", "HISS relaxation of the perfect supercell, and band edges in the primitive cell, in our DFT code (120 atoms): 23 s on one H100.", "r²SCAN in our DFT code: both charges' relaxations, the points of both curves, and the searches for lower electronic states (120 atoms): 869 s on 32 vCPUs (AMD EPYC 9755).", "r²SCAN relaxation of the perfect supercell, and band edges in the primitive cell, in our DFT code (120 atoms): 19 s on 32 vCPUs (AMD EPYC)."]}